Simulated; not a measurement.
{"formula": "C6H6AgClO4", "space_group": "Cmcm", "property": "lattice thermal conductivity", "of": {"temperature_K": 600}, "method": {"name": "the phonons' Boltzmann equation with three-phonon, four-phonon and isotope scattering, and wave-like tunnelling between branches, on forces from r²SCAN+rVV10", "program": "The DFT code, phono3py 4.13 and FourPhonon 1.3, with our own scripts for the force constants", "known_error": "In our tests near 300 K, some in PBEsol, crystals that were too anharmonic for this method or had imaginary modes came out at 0.3 to 4 times the measured value."}, "notes": ["An element's sites are numbered in the order in which the structure lists them.", "Wavevectors q are in the reciprocal axes of the conventional cell.", "The remaining notes are on the crystal's structure and ground state.", "r²SCAN+rVV10 puts Cu's and Ag's filled d levels too high, so such a compound's gap is typically 0.6 to 1.1 eV too narrow, and can close."], "caution": "Some of these results are doubtful; see the notes after them.", "structure": {"cell": {"a": 7.779, "b": 7.714, "c": 11.773}, "sites": [["Ag", "4c", 0, 0.0291, 0.25], ["H", "8e", 0.319, 0, 0], ["H", "16h", 0.1602, 0.2139, 0.6164], ["C", "8e", 0.1798, 0, 0], ["C", "16h", 0.0904, 0.1169, 0.5682], ["O", "8f", 0, 0.3329, 0.15], ["O", "8g", 0.1515, 0.5533, 0.25], ["Cl", "4c", 0, 0.4439, 0.25]], "relaxed_in": "r²SCAN+rVV10", "starting_structure": "a measured one from the Crystallography Open Database"}, "values": {"conductivity_W_per_m_K": null}, "ground_state": {"method": "r²SCAN+rVV10", "program": "dft", "energy_above_hull_meV_per_atom": 669, "magnetic_order": "none"}, "notes_on_the_results": {"notes": ["The conductivity isn't settled, since at 600 K the calculated widths of its phonons are on average 47.1% of their frequencies, counting none as over 100%, and we trust this perturbation theory only up to 8%. Without four-phonon scattering, whose calculated rates are unsure once they are so high, the mean width would be 25.9%. The fitted force constants give no imaginary phonon.", "The solution itself came to 3.95 W/(m K), as a mean over directions. That and the figures below may be far off, and count as no values. In our tests, crystals that were too anharmonic mostly came out at 0.4 to 0.9 times their measured conductivities, but CuI at 4 times. The force constants were fitted to the forces in 40 randomly displaced supercells, with Born charges found by perturbation theory with r²SCAN.", "By direction, the solution came to 5.50 W/(m K) along a, 3.36 along b and 2.99 along c.", "The heat capacity is 2.85 MJ/(m³ K). In displacements as large as classical thermal motion's, the cubic forces are 19% of the harmonic ones. The strongest bonds set that figure, which says little of a loosely held atom. Over all the modes, most of which carry little heat, the phonons' widths are on average 47.1% of their frequencies, and would be 25.9% without four-phonon scattering. Four-phonon collisions make 60% of the scattering of those that carry the heat.", "Half of the heat is carried by phonons below 180 cm⁻¹, and nine tenths below 1012, in a spectrum that reaches 3202 and whose widest gap runs from 1607 to 3170. Half is carried by free paths of over 0.09 nm, in modes that hold 7.6% of the heat capacity. Half is carried by phonons that are faster than 0.71 km/s, and half by those that live longer than 0.12 ps. These medians follow whichever modes still carry the heat, so more scattering can raise them.", "By frequency, in steps of 200 cm⁻¹ from zero, the shares of the heat are 51, 1, 15, 17, 5 and 11%. By branch, counted from the lowest at each wavevector, the first 6 carry 9, 3, 4, 5, 1 and 2%, and the other 102 together 75%.", "These are the 8 modes with the largest shares of the heat on this mesh of 150 wavevectors, each with its number of equivalent wavevectors, its frequency, speed and lifetime, and their joint share: branch 1 at q = (1/5, 0, 0), ×2, 9 cm⁻¹, 1.2 km/s, 0.78 ps, 2.3%; branch 1 at q = (0, 1/5, 0), ×2, 9 cm⁻¹, 1.0 km/s, 1.1 ps, 2.2%; branch 1 at q = (0, 1/5, 1/3), ×4, 21 cm⁻¹, 1.4 km/s, 0.28 ps, 2.1%; branch 4 at q = (0, 1/5, 0), ×2, 33 cm⁻¹, 3.4 km/s, 0.09 ps, 2.0%; branch 51 at q = (0, 3/5, 1/3), ×4, 764 cm⁻¹, 1.2 km/s, 0.59 ps, 1.7%; branch 34 at q = (0, 3/5, 0), ×2, 437 cm⁻¹, 0.67 km/s, 3.2 ps, 1.6%; branch 3 at q = (1/5, 0, 0), ×2, 29 cm⁻¹, 2.7 km/s, 0.09 ps, 1.2%; branch 9 at q = (0, 1/5, 1/3), ×4, 58 cm⁻¹, 1.8 km/s, 0.15 ps, 1.2%. The modes nearest Γ also stand for the longer waves that the mesh misses, so their shares, and those of the lowest frequencies, depend on the mesh. The four-phonon rates are sampled at random, so the lifetime and share of a mode that is scattered mostly that way can be far off.", "It would be 2% higher without four-phonon scattering, the same with one isotope of each element, and the same by relaxation times, which treat every collision as resisting the flow. Tunnelling between modes gives 100% of it, or 3.9 W/(m K), which is left out of the shares of the heat above. In grains of 100 nm, whose walls scatter every phonon, it is 3.95 W/(m K), or 100% as much. That includes 3.9 W/(m K) of tunnelling, which was calculated again with the walls' scattering added to the modes' widths. Of the heat in those grains, tunnelling aside, half is carried below 180 cm⁻¹ and nine tenths below 1012, and the lowest three branches carry 17%. With tunnelling, the conductivity within such a grain is 5.50 W/(m K) along a, 3.36 along b and 2.99 along c. Tunnelling isn't calculated again for the mean values without four-phonon scattering and with one isotope of each element, but is held at 3.9 W/(m K).", "By the fitted force constants, the lowest optical mode at Γ is 31 cm⁻¹, moving the atoms mostly along a, with 96% of its kinetic energy on Ag; and the lowest mode of the waves that double the cell, at q = (1/2, 1/2, 0), is 22 cm⁻¹, with 59% of its kinetic energy on O (59% on O1), 24% on C (16% on C2) and 15% on Cl. Under 40 cm⁻¹ the fit can be off by tens of cm⁻¹, and can hide a weak instability. A mode can be low because its atoms are heavy, so these shares needn't show which atom is held most loosely.", "At 600 K its phonons are strongly damped. Heat then also shifts their frequencies, which is left out, and can change the value by a third or more. Hydrogen's zero-point motion is large, and its effect on the force constants is left out. In our test, r²SCAN gave LiH 1.5 times its measured conductivity, and NaH 3 times a pressed pellet's.", "In its harmonic spectrum, by frozen waves, a mode at Γ or on the zone's boundary is too soft, beside the calculation's noise, to be sure of its frequency or that it's real."]}, "run_times": {"this_property": ["Drawing of randomly displaced supercells: 3 s on 4 vCPUs (AMD EPYC).", "r²SCAN+rVV10 single point, 44 runs: from 6 s (108 atoms, 2 k-points) to 36 s (180 atoms, 2×2×2 k-mesh) on 16 vCPUs (AMD EPYC), summing to 8.9 min.", "r²SCAN DFPT permittivity and Born charges with their ground state (36 atoms, 36 k-points, further k-points of its own for the field's response): 18 s on 16 vCPUs (AMD EPYC).", "phono3py and FourPhonon, phonon Boltzmann transport with three-phonon scattering and randomly sampled four-phonon processes, after a fit of force constants to given forces (36 atoms, 150 three-phonon q-points): 9.6 min on 16 vCPUs (AMD EPYC).", "Together these used 5.0 vCPU-hours."]}}